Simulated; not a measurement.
{"series": "on amorphous InGaZnO₄ with 6.9 OH per nm²: GaL₃ binds at O–H and loses L as HL", "what_changes": "the ligand L", "about": "These values are gathered from the members' own records, and the series may have further members that aren't given here. A pair of members is compared in the methods that have both. The methods disagree on it if two put it in opposite orders, each by more than any stated margin, and it's otherwise too close to tell if one is within that margin. Signs are counted likewise. A percentage is null where the mean size is within the margin. Agreement between methods doesn't show that they're right.", "quantities": [{"quantity": "the barrier from the lowest earlier minimum on the surface to the saddle, in eV", "methods_and_checks": ["Plane-wave PAW DFT on slabs in VASP 6.6.1, with no zero-point terms. A learned potential proposed the structures, r²SCAN+rVV10 converged them, and any other method is a single point on those. This sort of step missed our check against measurements. Against 4 measured apparent activation energies, of silanes with silica's OH and of water with Al–CH₃, with zero-point terms added, r²SCAN+rVV10 was off by 0.27 eV on average (31% of their mean size), and too low in 2. On the same structures the error was 0.26 eV (30%) in HSE06-D3(BJ), 0.28 eV (33%) in rev-vdW-DF2, 0.48 eV (56%) in RPBE. Of 5 differences over 0.3 eV between those cases, r²SCAN+rVV10 had the right sign in 3, and was off by 0.45 eV (55%) on average. One reference was measured in supercritical CO₂, and one is our slope through two measured rates. No barrier of a metal precursor, or on a nitride, was checked. As a rough test of energies, one molecule's ligand exchanges in r²SCAN+rVV10 released this share of a whole cycle's measured heat, which includes the film's condensation: 72% for Al₂O₃. These checks, and any counts of repeated searches, are from calculations in our DFT code, another code. On our DFT code's structures for 81 cases, VASP's barriers and energies differed from that code's by a mean 0.016 eV in r²SCAN+rVV10 (1.4% of their mean size), by 0.009 eV or less in HSE06-D3(BJ) and RPBE (under 1%), and by 0.031 eV in rev-vdW-DF2 (3%). In the 38 quickest of 64 cases that were repeated whole, r²SCAN+rVV10's values differed by a median 0.013 eV (1%). But three of those searches ended with another path or site, and had values up to fourfold, or 1.5 eV, apart. RPBE has no dispersion term, so can put a state that dispersion binds, as it does a large adsorbed molecule, far too high. The methods' agreement is therefore also counted without it."], "members": [{"member": "Cl (monomer)", "note": "It lies at whichever site of one amorphous patch its own search chose, so a difference from another member can be that of their sites.", "r²SCAN+rVV10": 1.25, "HSE06-D3(BJ)": 1.18, "rev-vdW-DF2": 1.15, "RPBE": 1.21}, {"member": "Et", "note": "It lies at whichever site of one amorphous patch its own search chose, so a difference from another member can be that of their sites.", "r²SCAN+rVV10": 0.61, "HSE06-D3(BJ)": 0.66, "rev-vdW-DF2": 0.49, "RPBE": 0.48}, {"member": "Me", "note": "It lies at whichever site of one amorphous patch its own search chose, so a difference from another member can be that of their sites.", "r²SCAN+rVV10": 0.65, "HSE06-D3(BJ)": 0.73, "rev-vdW-DF2": 0.56, "RPBE": 0.65}, {"member": "NMe₂ (monomer)", "note": "No path was found."}], "agreement": {"margin": 0.03, "all methods but RPBE": {"on_each_member's_sign": {"agree": 3, "disagree": 0}, "on_each_pair's_order": {"agree": 3, "disagree": 0}}, "all methods": {"on_each_member's_sign": {"agree": 3, "disagree": 0}, "on_each_pair's_order": {"agree": 3, "disagree": 0}}, "HSE06-D3(BJ) against r²SCAN+rVV10": {"on_each_member's_sign": {"agree": 3, "disagree": 0}, "on_each_pair's_order": {"agree": 3, "disagree": 0}, "mean_difference": 0.02, "mean_absolute_difference_as_percent_of_the_mean_size": 8.0, "mean_absolute_difference_in_changes_between_members_as_percent_of_their_mean_size": 23.4}, "rev-vdW-DF2 against r²SCAN+rVV10": {"on_each_member's_sign": {"agree": 3, "disagree": 0}, "on_each_pair's_order": {"agree": 3, "disagree": 0}, "mean_difference": -0.103, "mean_absolute_difference_as_percent_of_the_mean_size": 12.4, "mean_absolute_difference_in_changes_between_members_as_percent_of_their_mean_size": 4.7}, "RPBE against r²SCAN+rVV10": {"on_each_member's_sign": {"agree": 3, "disagree": 0}, "on_each_pair's_order": {"agree": 3, "disagree": 0}, "mean_difference": -0.0567, "mean_absolute_difference_as_percent_of_the_mean_size": 6.8, "mean_absolute_difference_in_changes_between_members_as_percent_of_their_mean_size": 20.3}}}, {"quantity": "the largest rise on the whole way from the reactants to the products, any desorption included, in eV", "methods_and_checks": ["Plane-wave PAW DFT on slabs in VASP 6.6.1, with no zero-point terms. A learned potential proposed the structures, r²SCAN+rVV10 converged them, and any other method is a single point on those. This sort of step missed our check against measurements. Against 4 measured apparent activation energies, of silanes with silica's OH and of water with Al–CH₃, with zero-point terms added, r²SCAN+rVV10 was off by 0.27 eV on average (31% of their mean size), and too low in 2. On the same structures the error was 0.26 eV (30%) in HSE06-D3(BJ), 0.28 eV (33%) in rev-vdW-DF2, 0.48 eV (56%) in RPBE. Of 5 differences over 0.3 eV between those cases, r²SCAN+rVV10 had the right sign in 3, and was off by 0.45 eV (55%) on average. One reference was measured in supercritical CO₂, and one is our slope through two measured rates. No barrier of a metal precursor, or on a nitride, was checked. As a rough test of energies, one molecule's ligand exchanges in r²SCAN+rVV10 released this share of a whole cycle's measured heat, which includes the film's condensation: 72% for Al₂O₃. These checks, and any counts of repeated searches, are from calculations in our DFT code, another code. On our DFT code's structures for 81 cases, VASP's barriers and energies differed from that code's by a mean 0.016 eV in r²SCAN+rVV10 (1.4% of their mean size), by 0.009 eV or less in HSE06-D3(BJ) and RPBE (under 1%), and by 0.031 eV in rev-vdW-DF2 (3%). In the 38 quickest of 64 cases that were repeated whole, r²SCAN+rVV10's values differed by a median 0.013 eV (1%). But three of those searches ended with another path or site, and had values up to fourfold, or 1.5 eV, apart. RPBE has no dispersion term, so can put a state that dispersion binds, as it does a large adsorbed molecule, far too high. The methods' agreement is therefore also counted without it."], "members": [{"member": "Cl (monomer)", "note": "It lies at whichever site of one amorphous patch its own search chose, so a difference from another member can be that of their sites.", "r²SCAN+rVV10": 1.44, "HSE06-D3(BJ)": 1.32, "rev-vdW-DF2": 1.3, "RPBE": 1.21}, {"member": "Et", "note": "It lies at whichever site of one amorphous patch its own search chose, so a difference from another member can be that of their sites.", "r²SCAN+rVV10": 0.61, "HSE06-D3(BJ)": 0.66, "rev-vdW-DF2": 0.49, "RPBE": 0.63}, {"member": "Me", "note": "It lies at whichever site of one amorphous patch its own search chose, so a difference from another member can be that of their sites.", "r²SCAN+rVV10": 0.65, "HSE06-D3(BJ)": 0.73, "rev-vdW-DF2": 0.56, "RPBE": 0.65}, {"member": "NMe₂ (monomer)", "note": "No path was found."}], "agreement": {"margin": 0.03, "all methods but RPBE": {"on_each_member's_sign": {"agree": 3, "disagree": 0}, "on_each_pair's_order": {"agree": 3, "disagree": 0}}, "all methods": {"on_each_member's_sign": {"agree": 3, "disagree": 0}, "on_each_pair's_order": {"agree": 2, "disagree": 0, "too_close_to_tell": 1}}, "HSE06-D3(BJ) against r²SCAN+rVV10": {"on_each_member's_sign": {"agree": 3, "disagree": 0}, "on_each_pair's_order": {"agree": 3, "disagree": 0}, "mean_difference": 0.00333, "mean_absolute_difference_as_percent_of_the_mean_size": 9.3, "mean_absolute_difference_in_changes_between_members_as_percent_of_their_mean_size": 24.1}, "rev-vdW-DF2 against r²SCAN+rVV10": {"on_each_member's_sign": {"agree": 3, "disagree": 0}, "on_each_pair's_order": {"agree": 3, "disagree": 0}, "mean_difference": -0.117, "mean_absolute_difference_as_percent_of_the_mean_size": 13.0, "mean_absolute_difference_in_changes_between_members_as_percent_of_their_mean_size": 6.0}, "RPBE against r²SCAN+rVV10": {"on_each_member's_sign": {"agree": 3, "disagree": 0}, "on_each_pair's_order": {"agree": 2, "disagree": 0, "too_close_to_tell": 1}, "mean_difference": -0.07, "mean_absolute_difference_as_percent_of_the_mean_size": 9.3, "mean_absolute_difference_in_changes_between_members_as_percent_of_their_mean_size": 30.1}}}, {"quantity": "the saddle's energy from the gas, in eV", "methods_and_checks": ["Plane-wave PAW DFT on slabs in VASP 6.6.1, with no zero-point terms. A learned potential proposed the structures, r²SCAN+rVV10 converged them, and any other method is a single point on those. This sort of step missed our check against measurements. Against 4 measured apparent activation energies, of silanes with silica's OH and of water with Al–CH₃, with zero-point terms added, r²SCAN+rVV10 was off by 0.27 eV on average (31% of their mean size), and too low in 2. On the same structures the error was 0.26 eV (30%) in HSE06-D3(BJ), 0.28 eV (33%) in rev-vdW-DF2, 0.48 eV (56%) in RPBE. Of 5 differences over 0.3 eV between those cases, r²SCAN+rVV10 had the right sign in 3, and was off by 0.45 eV (55%) on average. One reference was measured in supercritical CO₂, and one is our slope through two measured rates. No barrier of a metal precursor, or on a nitride, was checked. As a rough test of energies, one molecule's ligand exchanges in r²SCAN+rVV10 released this share of a whole cycle's measured heat, which includes the film's condensation: 72% for Al₂O₃. These checks, and any counts of repeated searches, are from calculations in our DFT code, another code. On our DFT code's structures for 81 cases, VASP's barriers and energies differed from that code's by a mean 0.016 eV in r²SCAN+rVV10 (1.4% of their mean size), by 0.009 eV or less in HSE06-D3(BJ) and RPBE (under 1%), and by 0.031 eV in rev-vdW-DF2 (3%). In the 38 quickest of 64 cases that were repeated whole, r²SCAN+rVV10's values differed by a median 0.013 eV (1%). But three of those searches ended with another path or site, and had values up to fourfold, or 1.5 eV, apart. RPBE has no dispersion term, so can put a state that dispersion binds, as it does a large adsorbed molecule, far too high. The methods' agreement is therefore also counted without it."], "members": [{"member": "Cl (monomer)", "note": "It lies at whichever site of one amorphous patch its own search chose, so a difference from another member can be that of their sites.", "r²SCAN+rVV10": -1.07, "HSE06-D3(BJ)": -1.06, "rev-vdW-DF2": -0.86, "RPBE": 0.2}, {"member": "Et", "note": "It lies at whichever site of one amorphous patch its own search chose, so a difference from another member can be that of their sites.", "r²SCAN+rVV10": -0.98, "HSE06-D3(BJ)": -0.89, "rev-vdW-DF2": -0.79, "RPBE": 0.63}, {"member": "Me", "note": "It lies at whichever site of one amorphous patch its own search chose, so a difference from another member can be that of their sites.", "r²SCAN+rVV10": -0.68, "HSE06-D3(BJ)": -0.58, "rev-vdW-DF2": -0.53, "RPBE": 0.41}, {"member": "NMe₂ (monomer)", "note": "No path was found."}], "agreement": {"margin": 0.03, "all methods but RPBE": {"on_each_member's_sign": {"agree": 3, "disagree": 0}, "on_each_pair's_order": {"agree": 3, "disagree": 0}}, "all methods": {"on_each_member's_sign": {"agree": 0, "disagree": 3}, "on_each_pair's_order": {"agree": 2, "disagree": 1}}, "HSE06-D3(BJ) against r²SCAN+rVV10": {"on_each_member's_sign": {"agree": 3, "disagree": 0}, "on_each_pair's_order": {"agree": 3, "disagree": 0}, "mean_difference": 0.0667, "mean_absolute_difference_as_percent_of_the_mean_size": 7.3, "mean_absolute_difference_in_changes_between_members_as_percent_of_their_mean_size": 23.1}, "rev-vdW-DF2 against r²SCAN+rVV10": {"on_each_member's_sign": {"agree": 3, "disagree": 0}, "on_each_pair's_order": {"agree": 3, "disagree": 0}, "mean_difference": 0.183, "mean_absolute_difference_as_percent_of_the_mean_size": 20.1, "mean_absolute_difference_in_changes_between_members_as_percent_of_their_mean_size": 15.4}, "RPBE against r²SCAN+rVV10": {"on_each_member's_sign": {"agree": 0, "disagree": 3}, "on_each_pair's_order": {"agree": 2, "disagree": 1}, "mean_difference": 1.32, "mean_absolute_difference_as_percent_of_the_mean_size": 145.4, "mean_absolute_difference_in_changes_between_members_as_percent_of_their_mean_size": 133.3}}}, {"quantity": "the adsorption energy, in eV", "methods_and_checks": ["Plane-wave PAW DFT on slabs in VASP 6.6.1, with no zero-point terms. A learned potential proposed the structures, r²SCAN+rVV10 converged them, and any other method is a single point on those. This sort of step missed our check against measurements. Against 4 measured apparent activation energies, of silanes with silica's OH and of water with Al–CH₃, with zero-point terms added, r²SCAN+rVV10 was off by 0.27 eV on average (31% of their mean size), and too low in 2. On the same structures the error was 0.26 eV (30%) in HSE06-D3(BJ), 0.28 eV (33%) in rev-vdW-DF2, 0.48 eV (56%) in RPBE. Of 5 differences over 0.3 eV between those cases, r²SCAN+rVV10 had the right sign in 3, and was off by 0.45 eV (55%) on average. One reference was measured in supercritical CO₂, and one is our slope through two measured rates. No barrier of a metal precursor, or on a nitride, was checked. As a rough test of energies, one molecule's ligand exchanges in r²SCAN+rVV10 released this share of a whole cycle's measured heat, which includes the film's condensation: 72% for Al₂O₃. These checks, and any counts of repeated searches, are from calculations in our DFT code, another code. On our DFT code's structures for 81 cases, VASP's barriers and energies differed from that code's by a mean 0.016 eV in r²SCAN+rVV10 (1.4% of their mean size), by 0.009 eV or less in HSE06-D3(BJ) and RPBE (under 1%), and by 0.031 eV in rev-vdW-DF2 (3%). In the 38 quickest of 64 cases that were repeated whole, r²SCAN+rVV10's values differed by a median 0.013 eV (1%). But three of those searches ended with another path or site, and had values up to fourfold, or 1.5 eV, apart. RPBE has no dispersion term, so can put a state that dispersion binds, as it does a large adsorbed molecule, far too high. The methods' agreement is therefore also counted without it."], "members": [{"member": "Cl (monomer)", "note": "In its adsorbed state a bond of the surface's own has already changed. It lies at whichever site of one amorphous patch its own search chose, so a difference from another member can be that of their sites.", "r²SCAN+rVV10": -2.32, "HSE06-D3(BJ)": -2.24, "rev-vdW-DF2": -2.01, "RPBE": -1.0}, {"member": "Et", "note": "It lies at whichever site of one amorphous patch its own search chose, so a difference from another member can be that of their sites.", "r²SCAN+rVV10": -1.58, "HSE06-D3(BJ)": -1.55, "rev-vdW-DF2": -1.29, "RPBE": 0.15}, {"member": "Me", "note": "It lies at whichever site of one amorphous patch its own search chose, so a difference from another member can be that of their sites.", "r²SCAN+rVV10": -1.33, "HSE06-D3(BJ)": -1.31, "rev-vdW-DF2": -1.09, "RPBE": -0.23}, {"member": "NMe₂ (monomer)", "note": "Its own record lists a doubt. In its adsorbed state a bond of the surface's own has already changed. It lies at whichever site of one amorphous patch its own search chose, so a difference from another member can be that of their sites.", "r²SCAN+rVV10": -2.98, "HSE06-D3(BJ)": -2.79, "rev-vdW-DF2": -2.63, "RPBE": -0.91}], "agreement": {"margin": 0.03, "all methods but RPBE": {"on_each_member's_sign": {"agree": 4, "disagree": 0}, "on_each_pair's_order": {"agree": 6, "disagree": 0}}, "all methods": {"on_each_member's_sign": {"agree": 3, "disagree": 1}, "on_each_pair's_order": {"agree": 4, "disagree": 2}}, "HSE06-D3(BJ) against r²SCAN+rVV10": {"on_each_member's_sign": {"agree": 4, "disagree": 0}, "on_each_pair's_order": {"agree": 6, "disagree": 0}, "mean_difference": 0.08, "mean_absolute_difference_as_percent_of_the_mean_size": 3.9, "mean_absolute_difference_in_changes_between_members_as_percent_of_their_mean_size": 9.8}, "rev-vdW-DF2 against r²SCAN+rVV10": {"on_each_member's_sign": {"agree": 4, "disagree": 0}, "on_each_pair's_order": {"agree": 6, "disagree": 0}, "mean_difference": 0.298, "mean_absolute_difference_as_percent_of_the_mean_size": 14.5, "mean_absolute_difference_in_changes_between_members_as_percent_of_their_mean_size": 6.2}, "RPBE against r²SCAN+rVV10": {"on_each_member's_sign": {"agree": 3, "disagree": 1}, "on_each_pair's_order": {"agree": 4, "disagree": 2}, "mean_difference": 1.55, "mean_absolute_difference_as_percent_of_the_mean_size": 75.8, "mean_absolute_difference_in_changes_between_members_as_percent_of_their_mean_size": 58.3}}}, {"quantity": "the reaction energy, in eV", "methods_and_checks": ["Plane-wave PAW DFT on slabs in VASP 6.6.1, with no zero-point terms. A learned potential proposed the structures, r²SCAN+rVV10 converged them, and any other method is a single point on those. This sort of step missed our check against measurements. Against 4 measured apparent activation energies, of silanes with silica's OH and of water with Al–CH₃, with zero-point terms added, r²SCAN+rVV10 was off by 0.27 eV on average (31% of their mean size), and too low in 2. On the same structures the error was 0.26 eV (30%) in HSE06-D3(BJ), 0.28 eV (33%) in rev-vdW-DF2, 0.48 eV (56%) in RPBE. Of 5 differences over 0.3 eV between those cases, r²SCAN+rVV10 had the right sign in 3, and was off by 0.45 eV (55%) on average. One reference was measured in supercritical CO₂, and one is our slope through two measured rates. No barrier of a metal precursor, or on a nitride, was checked. As a rough test of energies, one molecule's ligand exchanges in r²SCAN+rVV10 released this share of a whole cycle's measured heat, which includes the film's condensation: 72% for Al₂O₃. These checks, and any counts of repeated searches, are from calculations in our DFT code, another code. On our DFT code's structures for 81 cases, VASP's barriers and energies differed from that code's by a mean 0.016 eV in r²SCAN+rVV10 (1.4% of their mean size), by 0.009 eV or less in HSE06-D3(BJ) and RPBE (under 1%), and by 0.031 eV in rev-vdW-DF2 (3%). In the 38 quickest of 64 cases that were repeated whole, r²SCAN+rVV10's values differed by a median 0.013 eV (1%). But three of those searches ended with another path or site, and had values up to fourfold, or 1.5 eV, apart. RPBE has no dispersion term, so can put a state that dispersion binds, as it does a large adsorbed molecule, far too high. The methods' agreement is therefore also counted without it."], "members": [{"member": "Cl (monomer)", "note": "It lies at whichever site of one amorphous patch its own search chose, so a difference from another member can be that of their sites.", "r²SCAN+rVV10": -0.97, "HSE06-D3(BJ)": -1.01, "rev-vdW-DF2": -0.83, "RPBE": -0.31}, {"member": "Et", "note": "It lies at whichever site of one amorphous patch its own search chose, so a difference from another member can be that of their sites.", "r²SCAN+rVV10": -2.37, "HSE06-D3(BJ)": -2.32, "rev-vdW-DF2": -2.17, "RPBE": -1.31}, {"member": "Me", "note": "It lies at whichever site of one amorphous patch its own search chose, so a difference from another member can be that of their sites.", "r²SCAN+rVV10": -2.08, "HSE06-D3(BJ)": -2.02, "rev-vdW-DF2": -1.92, "RPBE": -1.4}, {"member": "NMe₂ (monomer)", "note": "Its own record lists a doubt. It lies at whichever site of one amorphous patch its own search chose, so a difference from another member can be that of their sites.", "r²SCAN+rVV10": -2.31, "HSE06-D3(BJ)": -2.14, "rev-vdW-DF2": -1.96, "RPBE": -0.54}], "agreement": {"margin": 0.03, "all methods but RPBE": {"on_each_member's_sign": {"agree": 4, "disagree": 0}, "on_each_pair's_order": {"agree": 6, "disagree": 0}}, "all methods": {"on_each_member's_sign": {"agree": 4, "disagree": 0}, "on_each_pair's_order": {"agree": 4, "disagree": 2}}, "HSE06-D3(BJ) against r²SCAN+rVV10": {"on_each_member's_sign": {"agree": 4, "disagree": 0}, "on_each_pair's_order": {"agree": 6, "disagree": 0}, "mean_difference": 0.06, "mean_absolute_difference_as_percent_of_the_mean_size": 4.1, "mean_absolute_difference_in_changes_between_members_as_percent_of_their_mean_size": 14.4}, "rev-vdW-DF2 against r²SCAN+rVV10": {"on_each_member's_sign": {"agree": 4, "disagree": 0}, "on_each_pair's_order": {"agree": 6, "disagree": 0}, "mean_difference": 0.213, "mean_absolute_difference_as_percent_of_the_mean_size": 11.0, "mean_absolute_difference_in_changes_between_members_as_percent_of_their_mean_size": 15.1}, "RPBE against r²SCAN+rVV10": {"on_each_member's_sign": {"agree": 4, "disagree": 0}, "on_each_pair's_order": {"agree": 4, "disagree": 2}, "mean_difference": 1.04, "mean_absolute_difference_as_percent_of_the_mean_size": 53.9, "mean_absolute_difference_in_changes_between_members_as_percent_of_their_mean_size": 83.7}}}]}